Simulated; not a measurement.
{"formula": "MnCoSn", "space_group": "Pmmn", "property": "altermagnetism and spin splitting", "method": {"name": "r²SCAN", "program": "dft", "known_error": "Its classing of a given order agreed with a second analysis for all 137 antiferromagnets in our tests, so it is as sure as the calculated order and structure."}, "notes": ["These values belong to the calculated collinear order, which may well not be the real one, and another order would have others.", "The values leave out spin–orbit coupling.", "The remaining notes are on the crystal's structure and ground state.", "r²SCAN puts the magnetic metals Cr, Fe and Co too low in energy beside many of their compounds, so one that has been made can seem unstable, most of all where that element is among its competing phases. r²SCAN puts grey tin, the reference for Sn, about 0.1 eV per atom too far below white tin, the metal (against the real difference in Mehl et al., arXiv:2010.07168). So a metal's formation energy can be about 0.1 eV too high for each Sn atom, as our fit to measured intermetallics also finds, with a wide scatter. That changes its energy above the hull only where elemental Sn is a competing phase.", "r²SCAN can give a metal moments that are too large, or that the real one lacks, and can choose the wrong order.", "r²SCAN's large moments on Mn made several metals' volumes over 5% too large in our tests."], "caution": "The crystal's structure or ground state is in some doubt; see the notes after the results.", "values": {"is_altermagnet": false, "largest_spin_moment_within_a_sphere_μB": 3.67, "best_other_order_less_best_altermagnet_meV_per_magnetic_atom": -100}, "structure": {"origin_choice": 2, "cell": {"a": 4.111, "b": 5.39, "c": 8.387}, "sites": [["Mn", "4e", 0.25, 0.0003, 0.2479], ["Co", "2a", 0.25, 0.25, 0.6508], ["Co", "2b", 0.25, 0.75, 0.8474], ["Sn", "2a", 0.25, 0.25, 0.9502], ["Sn", "2b", 0.25, 0.75, 0.5488]], "relaxed_in": "r²SCAN", "starting_structure": "a calculated one from the Open Quantum Materials Database"}, "ground_state": {"method": "r²SCAN", "program": "dft", "energy_above_hull_meV_per_atom": 118, "magnetic_order": "antiferromagnetic"}, "notes_on_the_results": {"notes": ["In the calculated order, spins are parallel out to 3.62 Å, and opposed in all of the Co1–Mn pairs at 3.64 Å and in none of the Co1–Co1 pairs at 4.11 Å. An element's sites are numbered as they come in the structure. The real crystal's pattern can be another.", "It isn't an altermagnet, since a translation takes one spin's atoms to the other's, which makes the two spins' bands the same at every k-point. Of the orders that were searched, the best altermagnet lies 100 meV per Mn or Co atom higher. That compares the best order of each sort on the structure and k-points of the search's rougher runs, and so leaves out what each gains by relaxing.", "The remaining notes are on the crystal's structure and ground state.", "The crystal's structure is within 0.1 Å of space group Cmcm.", "The crystal's relaxation began in space group P6_3/mmc with 6 atoms in the primitive cell, and didn't keep that symmetry.", "Against the structure on which the magnetic orders were first compared, the lowest one's relaxation strains the crystal by up to 10.5% and shifts atoms by up to 0.52 Å."]}}